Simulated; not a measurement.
{"formula": "ScCu4Al", "space_group": "F-43m", "property": "electric field gradients and quadrupole couplings", "method": {"name": "r²SCAN", "program": "dft", "known_error": "In our tests on 74 crystals, 83 quadrupole couplings of various elements lay typically 10% from the measured ones, and within 25% four times in five, though small ones can be far off."}, "notes": ["The gradients are for atoms at rest. Vzz is the tensor's principal value of largest size. A coupling is the size of eQVzz/h, for the isotope's tabulated quadrupole moment Q (Stone, IAEA, INDC(NDS)-0833, 2021)."], "structure": {"cell": {"a": 6.893}, "sites": [["Sc", "4a", 0, 0, 0], ["Cu", "16e", 0.6247, 0.6247, 0.6247], ["Al", "4c", 0.25, 0.25, 0.25]], "relaxed_in": "r²SCAN", "starting_structure": "a calculated one from the Alexandria database"}, "values": {"sites": {"Sc": {"Vzz_1e21_V_per_m2": 0.0}, "Cu": {"Vzz_1e21_V_per_m2": -5.76, "asymmetry": 0.0, "Vzz_axis": "along ⟨111⟩", "isotope": "63Cu", "quadrupole_coupling_size_MHz": 30.6, "highest_NQR_line_MHz": 15.3}, "Al": {"Vzz_1e21_V_per_m2": 0.0}}}, "ground_state": {"method": "r²SCAN", "program": "dft", "energy_above_hull_meV_per_atom": 0, "magnetic_order": "none"}, "notes_on_the_results": {"notes": ["Among the atoms of Cu, Vzz lies along 4 different directions.", "By Löwdin's projections, Cu's d orbitals hold 9.74 electrons, and dxy + dx²−y² − (dxz + dyz)/2 − dz² is −0.02, with z along the axis of Vzz. These counts move charge from anions to cations, so they compare only between sites with like neighbours, and to about 0.03 electron. A positive imbalance makes Vzz more positive, but uneven p orbitals, which aren't counted, often outweigh it."]}, "run_times": {"this_property": ["r²SCAN single point with electric field gradients, 2 runs (6 atoms): 12 s (13×13×13 k-mesh) and 22 s (17×17×17 k-mesh) on 4 vCPUs (AMD EPYC).", "r²SCAN single point (6 atoms, 10×10×10 k-mesh): 11 s on 4 vCPUs (AMD EPYC).", "Together these used 3.0 vCPU-minutes."]}}